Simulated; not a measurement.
{"formula": "WSi2", "space_group": "P6_222", "property": "point defect", "of": {"defect": "Ge on Si's site"}, "method": {"name": "HSE06 supercell at one k-point, with the atoms held where r²SCAN left them after a search in PBEsol, and corrected for its size", "program": "VASP 6.6.1, with our DFT code for the band gap and the permittivities, and pydefect 0.10.1 for the correction", "known_error": "This sort of defect wasn't checked systematically, but donors' levels deeper than 0.1 eV were 0.3 eV from measured ones on average, and anion vacancies' 0.5 eV."}, "notes": ["Charges from +2 to −2 were calculated, in a supercell of 72 atoms whose images lie 10.3 Å apart. There, at one mean-value k-point, away from Γ, VASP relaxed 13 defect structures with PBEsol, and then, with r²SCAN, the best at each charge that the defect held. A relaxation stops, often at its first step in the second functional, once it is predicted to gain under 4 meV more in the first or 8 meV in the second, and that gain is counted. One that runs out of steps may have up to 50 meV left. The size correction (after Kumagai and Oba) uses a static permittivity of 48 to 52 by axis.", "An electron that might trap itself beside it wasn't sought. Only the nearest neighbours are listed, so longer bonds may be left out.", "The remaining notes are on the crystal's structure and ground state.", "A real form can lie above another if it is made at high pressure or temperature. DFT can also misrank two forms, as r²SCAN puts rutile above anatase, and hcp Co above bcc.", "In an intermetallic compound, boride, carbide or silicide of a transition metal, the gap in r²SCAN can be too wide as well as too narrow."], "structure": {"cell": {"a": 4.58, "c": 6.609}, "sites": [["W", "3c", 0.5, 0, 0], ["Si", "6i", 0.1636, 0.3272, 0]], "relaxed_in": "r²SCAN", "starting_structure": "a calculated one from the Materials Project"}, "values": {"host_band_gap_eV": 0.44, "stable_charges": [0], "transition_levels": []}, "ground_state": {"method": "r²SCAN", "program": "our DFT code", "energy_above_hull_meV_per_atom": 72, "magnetic_order": "none"}, "notes_on_the_results": {"notes": ["VASP then ran HSE06 on one of the defect's structures and on the perfect cell, with the atoms held. Those are the states that were stable in r²SCAN or might become so, and the hybrid hasn't tested any other charge. The valence-band top is the perfect cell's highest level, moved by r²SCAN's step from its k-point to the true top, and the gap of 0.4 eV is HSE06's by our DFT code. These values leave out spin–orbit coupling, which narrows the ground state's gap by 0.02 eV.", "The defect is neutral at every Fermi level, with no level found in the gap. No positive state was found to be stable in the gap. No negative state was found to be stable in the gap.", "Counting from the valence-band top, the study from r²SCAN's energies, in the same gap, has no level in the gap.", "At a charge of 0, it has 7 Si at 2.58 to 3.15 Å and 5 W at 2.59 to 2.70 Å, where Si had 7 Si at 2.56 to 3.15 Å and 5 W at 2.58 to 2.67 Å.", "The remaining notes are on the crystal's structure and ground state.", "The crystal lies 72 meV per atom above another structure of this formula, a measured one (COD 1532195) in space group I4/mmm."]}, "run_times": {"this_property": ["Our DFT code, r²SCAN single point (9 atoms, 100 k-points): 5 s on 4 vCPUs (AMD EPYC).", "Our DFT code, HSE06 single point with band energies (9 atoms, 144 k-points, bands at 3 k-points): 39 s on 16 vCPUs (AMD EPYC).", "Our DFT code, r²SCAN single point with band energies (9 atoms, 245 k-points, bands at 4 k-points): 7 s on 4 vCPUs (AMD EPYC).", "Our DFT code, r²SCAN DFPT Γ-point phonons, permittivity and Born charges with their ground state (9 atoms, 245 k-points, 700-point k-mesh for the density and further k-points of its own for the field's response): 25 s on 16 vCPUs (AMD EPYC).", "pydefect, finite-size charge corrections, 12 runs: 2 to 6 s each on 4 vCPUs, summing to 32 s.", "Its runs, timed or not, include those on the perfect crystal, and the semilocal search for the defect's structures."]}}